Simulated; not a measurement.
{"formula": "Rb2Sc2PaTe6", "space_group": "C2/m", "property": "electric field gradients and quadrupole couplings", "method": {"name": "r²SCAN+rVV10", "program": "dft", "known_error": "In our tests on 74 crystals, none a known magnet or with a U, 83 quadrupole couplings lay typically 10% from the measured ones, but small ones can be far off, and in four salts with nearly degenerate d orbitals Fe's Mössbauer splittings were mostly 1.6 to 3 times too large."}, "notes": ["The gradients are for atoms at rest. Vzz is the tensor's principal value of largest size. A coupling is the size of eQVzz/h, for the isotope's tabulated quadrupole moment Q (Stone, IAEA, INDC(NDS)-0833, 2021). A site's number counts its element's sites in the structure's order.", "Spin–orbit coupling is left out, which can move the gradients at and beside Pa and Te. In our tests it moved some heavy elements' by next to nothing, and Bi's in Bi₂Se₃ by over half.", "The gradients are those of the magnetic state, whose order, uneven filling of the orbitals or slight distortion can give a site a gradient or an asymmetry that the structure's symmetry forbids. Where it makes a site's atoms differ, the largest is given. An NQR line leaves out the hyperfine field of that order, which would split it.", "The remaining notes are on the crystal's structure and ground state.", "Few compounds of Pa have been made, so a missing competing phase is likelier than usual.", "A partly filled 5f shell has several states in r²SCAN, and a calculation can end in one that is up to 0.1 eV per atom above the lowest, with another gap and another ranking of the magnetic orders.", "With moments on an open 5f shell, the gap in r²SCAN+rVV10 was typically one to two thirds of HSE06's in our tests, both without spin–orbit coupling, which may narrow them.", "With spin–orbit coupling a gap in r²SCAN+rVV10 is usually too narrow, so it needn't be nearer the real one than the gap without.", "r²SCAN+rVV10 can choose the wrong magnetic order, or give one to a crystal that really has none."], "caution": "The crystal's structure or ground state is in some doubt; see the notes after the results.", "values": {"sites": {"Rb": {"Vzz_1e21_V_per_m2": -3.69, "asymmetry": 0.15, "isotope": "87Rb", "quadrupole_coupling_size_MHz": 11.9, "highest_NQR_line_MHz": 5.98}, "Sc": {"Vzz_1e21_V_per_m2": -0.3, "asymmetry": 0.2, "Vzz_axis": "at 47° to its shortest bond (to Te)", "isotope": "45Sc", "quadrupole_coupling_size_MHz": 1.62, "highest_NQR_line_MHz": 0.345}, "Pa": {"Vzz_1e21_V_per_m2": null}, "Te1": {"Vzz_1e21_V_per_m2": -6.53, "asymmetry": 0.53}, "Te2": {"Vzz_1e21_V_per_m2": -6.67, "asymmetry": 0.49}}}, "structure": {"cell": {"a": 7.421, "b": 12.916, "c": 8.947, "beta": 105.58}, "sites": [["Rb", "4g", 0, 0.1621, 0], ["Sc", "4h", 0, 0.3325, 0.5], ["Pa", "2c", 0, 0, 0.5], ["Te", "4i", 0.2863, 0, 0.3049], ["Te", "8j", 0.2373, 0.172, 0.6953]], "relaxed_in": "r²SCAN+rVV10", "starting_structure": "a calculated one from the Alexandria database"}, "ground_state": {"method": "r²SCAN+rVV10", "program": "dft", "energy_above_hull_meV_per_atom": 3, "magnetic_order": "ferromagnetic", "kind_of_order_is_decided_in_this_method": false}, "notes_on_the_results": {"notes": ["In 10²¹ V/m², Vzz comes out as +2.9 (asymmetry 0.27) at Pa. That isn't given as a value, since the f shell may be partly filled, and this calculation can't be relied on for which of its orbitals are filled.", "The remaining notes are on the crystal's structure and ground state.", "The ground state's moments on protactinium are the spins alone, without the orbital moments that spin–orbit coupling brings. The real moments on protactinium, and their order, may be quite different, or they may vanish.", "The magnetic order is undecided, since the lowest states are too close to rank with confidence."]}, "run_times": {"this_property": ["r²SCAN+rVV10 single point with electric field gradients (11 atoms, 100 k-points, spin-polarised): 83 s on 16 vCPUs (Intel Xeon)."]}}